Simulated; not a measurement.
{"step": "chain-C6* → CCCCC* + C*", "abbreviations": {"chain-C6": "a chain of bare carbon atoms, C6"}, "face": "NiSi₂(111)", "about": "Part of a survey of atoms and small clusters of C, B, Si and P, some with N or O, which a precursor or co-reactant might leave in the thermal atomic layer deposition of NiSi2 on itself. The slab was cut from the crystal at rev-vdW-DF2's lattice (a = 5.437 Å), and is 10.9 Å thick, with its lowest 50% of atoms held and Si outermost. In rev-vdW-DF2 it had the lowest surface energy of 18 endings of 9 low-index faces that aren't polar, each in its smallest cell, at chemical potentials midway between those of the film's equilibria with its two neighbouring solids. In rev-vdW-DF2's tests of this slab with Cl, CO and an adatom, a finer k-mesh than the energies' moved an energy of adsorption by up to 0.02 eV (2.5%), a wider cell (where the site was the same) by 0.009 eV (1.1%), and more held layers by 0.01 eV (1.2%), where the percentages are of those energies' mean size.", "method": "Plane-wave PAW DFT in our DFT code. rev-vdW-DF2 made the structures and vibrations, from starts that learned potentials proposed, and r²SCAN+rVV10, optB88-vdW and RPBE are single points on those structures. optB88-vdW is close kin to rev-vdW-DF2, so their agreement shows little, and RPBE has no dispersion, so it binds large fragments too weakly. A star marks what is adsorbed. Each fragment is alone in its cell on a clean face, where a film that grows is crowded and rough. Energies are electronic, with no zero-point energy unless they say so. The slab is Ni36Si72, with its lowest 54 atoms held, in a cell of 1.15 nm² by 25 Å, with a dipole correction. Its k-mesh is 2×2 shifted for structures and 3×3 shifted for energies, which are extrapolated from a Gaussian smearing of 0.2 eV. Each energy had a search for lower electronic states. rev-vdW-DF2's also tested for a magnet, and the other methods have spin only where it found one. Wavenumbers are with the slab held still, so by the reduced mass the stretch of a bond to one of its atoms is too low, by up to about half where that atom is much the lighter. Reactants and products are each at their lowest found, and apart, from runs that aren't among those timed here. Atoms count as bonded within 1.22 times the sum of their covalent radii plus 0.1 Å, and hollows of different stacking aren't told apart.", "search": "The learned potential PET-MAD began 18 scans and 40 guesses with the bonds half made, and refined the lowest, which it also tried at 24 other places. Another learned potential climbed from 32 copies of the lowest tops. DFT tried 3 of the lowest paths, and a lower one may exist. Moves between sites and conformers are taken to be faster than the step. One calculator jumped between all these structures, which is the likely cause of any warning on its trajectory's energy.", "known_errors": ["Against 15 barriers of small molecules on Ru, Rh, Ir and NiAl, derived from measurements (three are those of functionals that match molecular beams, one of them RPBE), the mean absolute error was 0.41 eV (46% of the mean size) in rev-vdW-DF2, 0.50 (55%) in r²SCAN+rVV10, 0.35 (39%) in optB88-vdW and 0.16 (18%) in RPBE. On average rev-vdW-DF2 put the 7 from the gas 0.56 eV (77%) too low, the 5 splittings on the surface 0.29 eV (31%) too low and the 3 recombinations 0.28 eV (22%) too high. In rev-vdW-DF2, 29 differences between them of over 0.2 eV (0.87 on average) were 58% off, and 86% had the right sign. So rev-vdW-DF2 missed our pass mark (0.2 eV and 25%, with differences under 50% off and 85% right in sign). RPBE met it. Trends between faces are barely tested. No measured case had a halogen, a precursor or a large ligand, or was on Mo or a silicide.", "No measured case had B, Si, P, a bare cluster or a C–C scission, and the error in an energy of formation grows with each atom.", "A random 162 steps were searched again on PET-MAD alone, about three times as hard and from another seed. In rev-vdW-DF2 its top was over 0.1 eV lower (about 14% of a typical barrier) in 24, and that much higher in 11. Only 10 of the lower ones were converged saddles that lead to the products, and those were at most 0.5 eV lower.", "As a test of the program alone, VASP made r²SCAN+rVV10 single points on the same structures for 1099 steps of smaller fragments without spin. Its barriers differed from our DFT code's by a mean 0.004 eV (0.6% of their mean size), and by at most 0.03."], "outcome": "On the lowest proposed path DFT found no saddle, and its products relaxed straight back to the reactants. The path may rise further, so the barrier is a lower bound for it. The top is no stationary point: DFT relaxed it with its reacting coordinates held where PET-MAD's path was highest, and with springs on any other bond within the adsorbate that was about to part.", "top_above_the_reactants_eV": {"r²SCAN+rVV10": 1.53, "optB88-vdW": 1.68, "RPBE": 1.6}, "reaction_energy_eV": {"rev-vdW-DF2": 1.9, "r²SCAN+rVV10": 1.9, "optB88-vdW": 1.87, "RPBE": 1.49, "range": "0.41 eV, 23% of their mean size (0.03 eV without RPBE)", "signs": "agree"}, "rates": {"about": "By transition-state theory, at kT/h over the highest in free energy of the top and the two sides, with no tunnelling, diffusion or count of equivalent paths. Where two fragments meet, a constant is per site, and is to be multiplied by both coverages. The adsorbate's atoms vibrate harmonically on a rigid slab, with imaginary modes and those under 50 cm⁻¹ raised to that, which understates the entropy of what is loosely bound.", "°C": [200, 300, 400], "forward": {"rev-vdW-DF2_zero_point_change_to_the_top_eV": -0.1, "rev-vdW-DF2_prefactor_over_the_top_at_300_°C_per_s": "2.0e+13", "log10_rate_constant_per_s": {"rev-vdW-DF2": [-4.7, -1.1, 1.4], "r²SCAN+rVV10": [-4.7, -1.1, 1.4], "optB88-vdW": [-4.4, -0.8, 1.6], "RPBE": [-2.7, 0.1, 2.2], "range": [2.0, 1.2, 0.8], "range_without_RPBE": [0.3, 0.3, 0.2]}}, "backward": {"rev-vdW-DF2_zero_point_change_to_the_top_eV": 0.0, "rev-vdW-DF2_prefactor_over_the_top_at_300_°C_per_s": "4.1e+11", "log10_rate_constant_per_s": {"rev-vdW-DF2": [13.0, 13.1, 13.1], "r²SCAN+rVV10": [13.0, 13.1, 13.1], "optB88-vdW": [13.0, 13.1, 13.0], "RPBE": [10.6, 10.7, 10.8], "range": [2.4, 2.4, 2.3], "range_without_RPBE": [0.0, 0.0, 0.1]}}}, "in_rev-vdW-DF2": {"apart": {"chain-C6*": "C to 1 Ni and 2 Si (×2); C to 1 Ni and 1 Si; C to 1 Si (×3)", "C*": "C to 1 Ni and 3 Si", "CCCCC*": "C to 1 Ni and 1 Si; C to 1 Si (×2)"}, "along_the_path": {"before": {"eV_against_the_top_on_the_structures_mesh": -1.34, "parting_C1–C2_Å": 1.49, "bonded": "C to 1 Ni and 2 Si (×2); C to 1 Ni and 1 Si (×2); C to 1 Si (×2)"}, "top": {"eV_against_the_top_on_the_structures_mesh": 0.0, "parting_C1–C2_Å": 2.68, "bonded": "C to 2 Ni and 2 Si; C to 1 Ni and 1 Si (×2); C to 1 Si (×2); C to 1 Ni and 2 Si"}}, "at_the_top": {"bonds_to_the_slab_Å": {"C1–Si(s)": [1.79, 1.89], "C1–Ni(s)": [1.97, 2.18], "C2–Si(s)": [1.82], "C2–Ni(s)": [2.08], "C3–Si(s)": [1.95], "C3–Ni(s)": [2.24], "C4–Si(s)": [1.88], "C5–Si(s)": [1.95], "C6–Si(s)": [1.88, 1.96], "C6–Ni(s)": [2.05]}, "own_bonds_Å": {"C2–C3": 1.36, "C3–C4": 1.48, "C4–C5": 1.42, "C5–C6": 1.47}, "bader_charge_e": -6.01, "bader_charges_e": {"C1": -1.76, "C2": -0.91, "C3": -0.63, "C4": -0.69, "C5": -0.61, "C6": -1.41}, "work_function_eV": {"clean": 4.74, "with_it": 4.89}, "d_band_centre_of_the_bonded_atoms_when_clean_eV": -2.67, "largest_move_of_a_slab_atom_Å": 1.01, "wavenumbers_cm-1": "166 272 328 352 380 401 448 462 521 543 630 650 800 846 916 1032 1196 1386", "structure_Å": "C1 0.00 0.00 -0.02; C2 0.39 -2.38 1.16; C3 1.73 -2.18 1.26; C4 2.54 -0.98 1.53; C5 3.94 -1.05 1.29; C6 4.57 -2.35 1.02; Si(s) -1.19 -0.79 -1.25; Ni(s) 0.89 -1.83 -0.79; Ni(s) -1.14 1.47 -0.67; Si(s) 1.63 0.38 0.61; Si(s) -1.08 -2.98 0.27; Si(s) 3.07 -3.36 0.48; Si(s) 4.58 0.33 0.07; Ni(s) 4.58 -1.88 -0.98; Si(s) 6.30 -2.90 0.28"}}, "notes": ["Another path has a saddle in rev-vdW-DF2, at +0.73 eV from this top.", "In rev-vdW-DF2, r²SCAN+rVV10, optB88-vdW the top lies below the reactants or the products, so the barrier is only the rise to the higher of those."], "doubts": ["Some of these results are doubtful; see the notes after them."], "notes_on_the_results": {"doubts": ["chain-C6* moves an atom of the slab by 1.27 Å, so it doesn't simply lie on the face as that was cut.", "The top moves an atom of the slab by 1.01 Å, so it doesn't simply lie on the face as that was cut."]}, "run_times": ["a search for a fragment's poses with the learned potential PET-MAD (114 atoms): 655 s on 16 vCPUs (AMD EPYC).", "a search for a step's saddles with the learned potential PET-MAD (114 atoms): 1,268 s on 16 vCPUs (AMD EPYC).", "rev-vdW-DF2 search for a saddle and its ends in our DFT code, with the learned potential PET-MAD choosing the steps, 2 runs (114 atoms): 487 to 1,583 s each on 16 vCPUs (AMD EPYC, Intel Xeon).", "rev-vdW-DF2 relaxation of a slab in our DFT code (108 atoms): 33 s on 16 vCPUs (AMD EPYC).", "rev-vdW-DF2 single point on a slab in our DFT code, with a search for lower electronic states, 3 runs (108 to 114 atoms): 17 to 292 s each on 16 vCPUs (AMD EPYC).", "r²SCAN+rVV10 single point on a slab in our DFT code, with a search for lower electronic states, 2 runs (108 to 114 atoms): 141 to 230 s each on 16 vCPUs (AMD EPYC, Intel Xeon).", "optB88-vdW single point on a slab in our DFT code, with a search for lower electronic states, 2 runs (108 to 114 atoms): 29 to 226 s each on 16 vCPUs (AMD EPYC, Intel Xeon).", "RPBE single point on a slab in our DFT code, with a search for lower electronic states, 2 runs (108 to 114 atoms): 36 to 50 s each on 16 vCPUs (AMD EPYC).", "searches for saddles and their ends with a learned potential, and not DFT (114 atoms): 25 s on one shared H100.", "rev-vdW-DF2 force constants of an adsorbate by finite differences in our DFT code (114 atoms): 908 s on 16 vCPUs (Intel Xeon)."]}